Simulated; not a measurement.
{"formula": "Ba3MnSb2O6", "space_group": "P-3m1", "property": "magnetic moments under pressure", "method": {"name": "r²SCAN+U (U = 1.7 eV on Mn), from cells of slightly less and more volume with the shape and atoms relaxed, at 0 K", "program": "dft", "known_error": "In our tests of r²SCAN on three strongly magnetic metals, the net moment's fall with pressure was within 12% of the measured one in two of them, but three times too small in YFe₂, and in 29 crystals whose d ln m/d ln V was 1 or more, another meta-GGA found no magnetic order in half, and typically differed by a factor of two in the rest."}, "notes": ["The values leave out spin–orbit coupling.", "The remaining notes are on the crystal's structure and ground state.", "A non-collinear magnetic order, of which none was calculated, may be lower.", "r²SCAN+U can choose the wrong magnetic order, or give one to a crystal that really has none."], "caution": "The crystal's structure or ground state is in some doubt; see the notes after the results.", "values": {"log_moment_slope_with_log_volume": 0.37, "hydrostatic_bulk_modulus_GPa": 76.8}, "structure": {"cell": {"a": 5.887, "c": 7.021}, "sites": [["Ba", "1a", 0, 0, 0], ["Ba", "2d", "1/3", "2/3", 0.3586], ["Mn", "1b", 0, 0, 0.5], ["Sb", "2d", "1/3", "2/3", 0.8509], ["O", "6i", 0.1723, 0.8277, 0.6834]], "relaxed_in": "r²SCAN+U (U = 1.7 eV on Mn)", "starting_structure": "a calculated one from the Alexandria database"}, "ground_state": {"method": "r²SCAN+U", "program": "dft", "energy_above_hull_meV_per_atom": 106, "magnetic_order": "antiferromagnetic", "kind_of_order_is_decided_in_this_method": false}, "notes_on_the_results": {"notes": ["With 2% less and more volume (steps of 0.02 in ln V), and the shape and atoms relaxed, in the same magnetic order, the pressure changes by +1.61 and −1.46 GPa, which is a bulk modulus of 76.8 GPa. Each 1% of volume changes a by 0.33% and c by 0.34%.", "The integral of the spin density's size, which is 0.44 μB per atom, changes by −0.75% when squeezed and by +0.74% when stretched, so d ln m/d ln V is 0.37.", "The remaining notes are on the crystal's structure and ground state.", "The magnetic order is undecided, since the lowest states are too close to rank with confidence.", "In its magnetic order, a distortion shifts atoms by up to 0.01 Å, which is averaged out in the structure that is given.", "The crystal comes out as a metal with its U, which suits insulators: a U favours moments, and an order of charges or orbitals that would open a gap can be missed."]}, "run_times": {"this_property": ["r²SCAN+U relaxation in a fixed cell, 7 runs (24 atoms, 240 k-points, spin-polarised): from 46 s (1 step) to 2.2 min (5 steps) on 16 vCPUs (AMD EPYC), summing to 12 min."]}}